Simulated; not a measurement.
{"formula": "RbSn2BrCl4", "space_group": "I4/mcm", "property": "Bader charges", "method": {"name": "r²SCAN+rVV10, with Bader's analysis of the density", "program": "our DFT code", "known_error": "In our tests on over 100 crystals, our DFT code's and VASP's mean charges of an element differed by 0.01 e in the median, and by about 0.3 e at most, in perchlorates, where our DFT code's match a calculation with all the electrons."}, "notes": ["A Bader charge is not an oxidation state: in a salt it's usually smaller, and in an alloy it also counts how the atoms share the space.", "Our own script averages the atoms' charges, and gives any maximum of the density on a bond between two like atoms of a non-metal or metalloid to those atoms.", "The values leave out spin–orbit coupling.", "The remaining notes are on the crystal's structure and ground state.", "The gap of a halide in r²SCAN+rVV10 is typically 25 to 35% too narrow, by our tests."], "structure": {"cell": {"a": 8.198, "c": 14.1}, "sites": [["Rb", "4a", 0, 0, 0.25], ["Sn", "8h", 0.1769, 0.6769, 0], ["Br", "4c", 0, 0, 0], ["Cl", "16l", 0.1701, 0.6701, 0.3671]], "relaxed_in": "r²SCAN+rVV10", "starting_structure": "a calculated one, made by putting other elements into a structure from the Materials Project or the Crystallography Open Database and relaxing it with the learned potential PET-OMat"}, "values": {"mean_charges_e": {"Rb": 0.87, "Sn": 1.29, "Br": -0.64, "Cl": -0.7}, "mean_basin_volumes_Å3": {"Rb": 27.3, "Sn": 23.0, "Br": 29.4, "Cl": 33.3}}, "ground_state": {"method": "r²SCAN+rVV10", "program": "our DFT code", "energy_above_hull_meV_per_atom": 14, "magnetic_order": "none"}, "run_times": {"this_property": ["Our DFT code, r²SCAN+rVV10 single point with Bader charges (16 atoms, 5×5×5 k-mesh): 69 s on 4 vCPUs (Intel Xeon)."]}}